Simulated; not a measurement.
{"formula": "Sc6CoIn2", "space_group": "P-62m", "property": "orbital make-up of the electronic states", "method": {"name": "r²SCAN, with Löwdin's projections of the states", "program": "our DFT code", "known_error": "In our tests on 61 crystals, our DFT code and VASP agreed within 0.05 eV on a centre and 1 point on a share nine times in ten, but another choice of orbitals often changes a share by 10 to 60% of itself, and typically moves a centre by 0.1 eV, or by 0.3 for an early metal's d and 0.7 for a metal's p."}, "notes": ["Our DFT code projects the states on free atoms' orbitals, made orthogonal by Löwdin's method, and our own script averages over energy, so counts and shares are approximate.", "A shell's centre is the mean energy of the middle 80% of its filled states, over all its element's atoms, and its marks are the means around their 10% and 90% points. Its count includes its share of the bonds, so a formally empty shell has one too.", "Energies are from the Fermi level, and states are counted down to −12 eV, or −17 for Sc 3d, In 5s and In 5p. A shell may have gaps between its marks, so its centre is a mean and needn't be a level. Weight in a distant band can pull a mark far out, and the centre too.", "Densities of states are of both spins, and are converged to about 5%, except beside narrow peaks and in dips. Those at the Fermi level are averaged over about 0.1 eV, so beside a steep edge they take in its tail.", "The rest of the states lies in shells that aren't named, such as most elements' outer s, or in no orbital, as between the atoms. Most metals' empty p shells aren't projected on, so their neighbours' counts and shares take in part of that weight.", "The d shell of Sc is wide enough to take in part of the neighbours' states, so its weight in the filled states and at the Fermi level can be too high.", "These states are calculated without spin–orbit coupling, which would split In 5p.", "The remaining notes are on the crystal's structure and ground state.", "r²SCAN puts the magnetic metals Cr, Fe and Co too low in energy beside many of their compounds, so one that has been made can seem unstable, most of all where that element is among its competing phases.", "r²SCAN can give a metal moments that are too large, or that the real one lacks, and can choose the wrong order."], "structure": {"cell": {"a": 8.162, "c": 3.455}, "sites": [["Sc", "3f", 0.3875, 0, 0], ["Sc", "3g", 0.7589, 0, 0.5], ["Co", "1a", 0, 0, 0], ["In", "2d", "1/3", "2/3", 0.5]], "relaxed_in": "r²SCAN", "starting_structure": "a calculated one from the Alexandria database"}, "values": {"filled_shells": {"Sc 3d": {"electrons_per_atom": 1.8, "centre_eV": -1.25, "lower_mark_eV": -3.3, "upper_mark_eV": -0.3}, "Co 3d": {"electrons_per_atom": 7.9, "centre_eV": -1.86, "lower_mark_eV": -2.7, "upper_mark_eV": -1.0}, "In 5s": {"electrons_per_atom": 1.3, "centre_eV": -5.72, "lower_mark_eV": -7.1, "upper_mark_eV": -2.8}, "In 5p": {"electrons_per_atom": 2.8, "centre_eV": -1.87, "lower_mark_eV": -4.3, "upper_mark_eV": -0.6}}, "states_at_the_fermi_level_per_eV_per_atom": 0.55, "mean_states_per_eV_per_atom_in_ranges_from_the_fermi_level": {"−1.5 to 0 eV": 1.02, "−0.3 to 0 eV": 0.69, "0 to 0.3 eV": 0.78, "0 to 1.5 eV": 1.04}, "shares_at_the_fermi_level_percent": {"Sc 3d": 76, "In 5p": 9, "Co 3d": 3, "In 5s": 1, "the rest": 11}, "states_at_the_fermi_level_per_eV_per_atom_of_its_element": {"Sc 3d": 0.63, "Co 3d": 0.16, "In 5s": 0.016, "In 5p": 0.22}}, "ground_state": {"method": "r²SCAN", "program": "our DFT code", "energy_above_hull_meV_per_atom": 32, "magnetic_order": "ferromagnetic"}, "notes_on_the_results": {"notes": ["Within 1.5 eV of the Fermi level the density of states, per eV and atom and averaged over about 0.1 eV, is highest (1.38) at the upper end of that range. Within 1.5 eV of the Fermi level it is lowest (0.54) at −0.05 eV."]}, "run_times": {"this_property": ["Our DFT code, r²SCAN single point with density of states (9 atoms, 250 k-points, 1,900-point k-mesh for the density of states, spin-polarised): 81 s on 16 vCPUs (AMD EPYC)."]}}